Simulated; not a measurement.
{"step": "ZnF* → Zn* + F*", "face": "Rh(111)", "about": "Part of a network of reactions for the thermal atomic layer deposition of Rh on itself. The slab was cut from the crystal at rev-vdW-DF2's lattice (a = 3.811 Å), and is 6.6 Å thick, with its lowest 50% of atoms held. In rev-vdW-DF2's tests of this slab with Cl, CO and an adatom, a finer k-mesh than the energies' moved an energy of adsorption by up to 0.01 eV (0.6%), a wider cell (where the site was the same) by 0.04 eV (2.1%), and more held layers by 0.06 eV (3.0%), where the percentages are of those energies' mean size. The clean slab has no moment in rev-vdW-DF2, but r²SCAN+rVV10 has a magnetic state that is 3 meV an atom lower, which isn't used.", "method": "Plane-wave PAW DFT in our DFT code. rev-vdW-DF2 made the structures and vibrations, from starts that learned potentials proposed, and r²SCAN+rVV10, optB88-vdW and RPBE are single points on those structures. optB88-vdW is close kin to rev-vdW-DF2, so their agreement shows little, and RPBE has no dispersion, so it binds large fragments too weakly. A star marks what is adsorbed. Each fragment is alone in its cell on a clean face, where a film that grows is crowded and rough. Energies are electronic, with no zero-point energy unless they say so. The slab is Rh64, with its lowest 32 atoms held, in a cell of 1.01 nm² by 22.5 Å, with a dipole correction. Its k-mesh is 2×2 shifted for structures and 3×3 shifted for energies, which are extrapolated from a Gaussian smearing of 0.2 eV. Each energy had a search for lower electronic states. rev-vdW-DF2's also tested for a magnet, and the other methods have spin only where it found one. Wavenumbers are with the slab held still, so by the reduced mass the stretch of a bond to one of its atoms is too low, by up to about half where that atom is much the lighter. Reactants and products are each at their lowest found, and apart, from runs that aren't among those timed here. Atoms count as bonded within 1.22 times the sum of their covalent radii plus 0.1 Å, and hollows of different stacking aren't told apart.", "search": "The learned potential PET-MAD began 18 scans and 40 guesses with the bonds half made, and refined the lowest, which it also tried at 24 other places. Another learned potential climbed from 32 copies of the lowest tops. DFT tried 2 of the lowest paths, and a lower one may exist. Moves between sites and conformers are taken to be faster than the step. One calculator jumped between all these structures, which is the likely cause of any warning on its trajectory's energy.", "known_errors": ["Against 15 barriers of small molecules on Ru, Rh, Ir and NiAl, derived from measurements (three are those of functionals that match molecular beams, one of them RPBE), the mean absolute error was 0.41 eV (46% of the mean size) in rev-vdW-DF2, 0.50 (55%) in r²SCAN+rVV10, 0.35 (39%) in optB88-vdW and 0.16 (18%) in RPBE. On average rev-vdW-DF2 put the 7 from the gas 0.56 eV (77%) too low, the 5 splittings on the surface 0.29 eV (31%) too low and the 3 recombinations 0.28 eV (22%) too high. In rev-vdW-DF2, 29 differences between them of over 0.2 eV (0.87 on average) were 58% off, and 86% had the right sign. So rev-vdW-DF2 missed our pass mark (0.2 eV and 25%, with differences under 50% off and 85% right in sign). RPBE met it. Trends between faces are barely tested. No measured case had a halogen, a precursor or a large ligand, or was on Mo or a silicide.", "In all 26 whole reactions that were checked against tabulated enthalpies (of metal halides, carbonyls and RuO₄), all four methods put the way from the gaseous precursor to the film too far uphill, by a mean 1.6 to 1.9 eV a molecule (47% to 57% of the mean size). Their spread doesn't show this error, and how it's shared among the steps is unknown.", "A random 162 steps were searched again on PET-MAD alone, about three times as hard and from another seed. In rev-vdW-DF2 its top was over 0.1 eV lower (about 14% of a typical barrier) in 24, and that much higher in 11. Only 10 of the lower ones were converged saddles that lead to the products, and those were at most 0.5 eV lower.", "As a test of the program alone, VASP made r²SCAN+rVV10 single points on the same structures for 1099 steps of smaller fragments without spin. Its barriers differed from our DFT code's by a mean 0.004 eV (0.6% of their mean size), and by at most 0.03."], "outcome": "The top is a saddle that was converged on DFT's forces, with a negative curvature along its mode. DFT relaxations from its two sides gave the structures before and after it. Those could stop at 0.05 eV/Å, so either may be a shelf and no true minimum.", "top_above_the_reactants_eV": {"rev-vdW-DF2": 0.68, "r²SCAN+rVV10": 0.73, "optB88-vdW": 0.67, "RPBE": 0.94, "range": "0.27 eV, 36% of their mean size (0.06 eV without RPBE)"}, "reaction_energy_eV": {"rev-vdW-DF2": 0.58, "r²SCAN+rVV10": 0.55, "optB88-vdW": 0.57, "RPBE": 0.92, "range": "0.37 eV, 56% of their mean size (0.03 eV without RPBE)", "signs": "agree"}, "rates": {"about": "By transition-state theory, at kT/h over the highest in free energy of the top and the two sides, with no tunnelling, diffusion or count of equivalent paths. Where two fragments meet, a constant is per site, and is to be multiplied by both coverages. The adsorbate's atoms vibrate harmonically on a rigid slab, with imaginary modes and those under 50 cm⁻¹ raised to that, which understates the entropy of what is loosely bound.", "°C": [200, 300, 400], "forward": {"rev-vdW-DF2_zero_point_change_to_the_top_eV": -0.01, "rev-vdW-DF2_prefactor_over_the_top_at_300_°C_per_s": "1.2e+12", "log10_rate_constant_per_s": {"rev-vdW-DF2": [5.0, 6.2, 7.1], "r²SCAN+rVV10": [4.4, 5.7, 6.7], "optB88-vdW": [5.1, 6.3, 7.2], "RPBE": [2.1, 3.9, 5.1], "range": [3.0, 2.4, 2.1], "range_without_RPBE": [0.7, 0.6, 0.5]}}, "backward": {"rev-vdW-DF2_zero_point_change_to_the_top_eV": -0.01, "rev-vdW-DF2_prefactor_over_the_top_at_300_°C_per_s": "6.0e+12", "log10_rate_constant_per_s": {"rev-vdW-DF2": [11.7, 11.9, 12.0], "r²SCAN+rVV10": [10.9, 11.2, 11.5], "optB88-vdW": [11.8, 12.0, 12.1], "RPBE": [12.6, 12.6, 12.7], "range": [1.7, 1.4, 1.2], "range_without_RPBE": [0.9, 0.8, 0.6]}}}, "in_rev-vdW-DF2": {"apart": {"ZnF*": "Zn to 3 Rh", "Zn*": "Zn to 3 Rh", "F*": "F to 3 Rh"}, "along_the_path": {"before": {"eV_against_the_top_on_the_structures_mesh": -0.33, "parting_Zn1–F2_Å": 1.91, "bonded": "Zn to 3 Rh; F to 1 Rh"}, "top": {"eV_against_the_top_on_the_structures_mesh": 0.0, "parting_Zn1–F2_Å": 3.64, "bonded": "Zn to 3 Rh; F to 1 Rh"}, "after": {"eV_against_the_top_on_the_structures_mesh": -0.12, "parting_Zn1–F2_Å": 4.16, "bonded": "Zn to 3 Rh; F to 3 Rh"}}, "at_the_top": {"bonds_to_the_slab_Å": {"Zn1–Rh(s)": [2.54, 2.54, 2.54], "F2–Rh(s)": [1.99]}, "bader_charge_e": -0.25, "bader_charges_e": {"Zn1": 0.36, "F2": -0.61}, "work_function_eV": {"clean": 5.43, "with_it": 5.3}, "d_band_centre_of_the_bonded_atoms_when_clean_eV": -1.77, "largest_move_of_a_slab_atom_Å": 0.06, "wavenumbers_cm-1": "71i 46 78 80 171 424", "structure_Å": "Zn1 0.00 0.00 1.98; F2 -3.38 1.34 1.91; Rh(s) 1.40 -0.81 0.02; Rh(s) 0.01 1.60 0.02; Rh(s) -1.37 -0.82 0.01; Rh(s) -2.70 1.56 0.04"}}, "run_times": ["a search for a fragment's poses with the learned potential PET-MAD (66 atoms): 172 s on 16 vCPUs (Intel Xeon).", "a search for a step's saddles with the learned potential PET-MAD (66 atoms): 404 s on 16 vCPUs (AMD EPYC).", "rev-vdW-DF2 search for a saddle and its ends in our DFT code, with the learned potential PET-MAD choosing the steps (66 atoms): 512 s on 16 vCPUs (AMD EPYC).", "rev-vdW-DF2 relaxation of a slab in our DFT code (64 atoms): 27 s on 16 vCPUs (AMD EPYC).", "rev-vdW-DF2 single point on a slab in our DFT code, with a search for lower electronic states, 3 runs (64 to 66 atoms): 21 to 261 s each on 16 vCPUs (AMD EPYC).", "r²SCAN+rVV10 single point on a slab in our DFT code, with a search for lower electronic states, 2 runs (64 to 66 atoms): 103 to 227 s each on 16 vCPUs (AMD EPYC).", "optB88-vdW single point on a slab in our DFT code, with a search for lower electronic states, 2 runs (64 to 66 atoms): 39 to 43 s each on 16 vCPUs (AMD EPYC).", "RPBE single point on a slab in our DFT code, with a search for lower electronic states, 2 runs (64 to 66 atoms): 26 to 51 s each on 16 vCPUs (AMD EPYC).", "searches for saddles and their ends with a learned potential, and not DFT (66 atoms): 10 s on one shared H100.", "rev-vdW-DF2 force constants of an adsorbate by finite differences in our DFT code (66 atoms): 194 s on 16 vCPUs (Intel Xeon)."]}